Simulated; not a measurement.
{"formula": "LaGaAl2", "space_group": "Ama2", "property": "relaxed structure and formation energy", "method": {"name": "r²SCAN", "program": "dft", "known_error": "On alloys and other crystals with few anions or none in our tests, it missed measured formation enthalpies by 0.05 eV per atom and volumes by 1.5% on average. Its competing phases and elements may have used any of our builds. Put on one zero, their energies agreed within 0.13 meV per atom in nine of ten, but about one magnetic run in fifty ended in another state."}, "notes": ["A learned potential took the relaxation's first steps, and DFT finished it. No distortion of lower symmetry was looked for, except any that an order of spins or orbitals brings, so the crystal may be unstable against one.", "The hull is built from a list of measured and predicted phases of these elements, in the same method. Most of those were relaxed by a learned potential and then loosely by DFT, which in a few left the potential's cell as it was.", "The states at the Fermi level are averaged over about 0.1 eV.", "A label such as Al1 counts that element's sites, in the structure's order.", "The formation energy is relative to double hcp La, α-Ga and fcc Al."], "values": {"formation_energy_eV_per_atom": -0.541, "energy_above_hull_meV_per_atom": 33, "cohesive_energy_eV_per_atom": 4.03, "band_gap_eV": 0.0, "states_at_fermi_level_per_eV_per_atom": 0.32, "unenhanced_sommerfeld_coefficient_mJ_per_K2_per_mol_of_atoms": 0.76, "density_g_per_cm3": 4.92, "volume_Å3_per_atom": 22.14, "magnetic_order": "none", "dimensions_of_bonding": 3, "is_polar": true, "nearest_neighbours_Å": {"Al–Al": 2.73, "Ga–Al": 2.74, "La–Ga": 3.2}, "neighbours": {"La": "4 Ga (2 at 3.20, 1 at 3.35 and 1 at 3.38 Å) and 8 Al at 3.23 to 3.40 Å [distorted anticuboctahedron]", "Ga": "4 Al (1 at 2.74 and 3 at 2.75 Å), 2 Ga at 2.81 Å and 4 La (2 at 3.20, 1 at 3.35 and 1 at 3.38 Å)", "Al1": "3 Al (1 at 2.73 and 2 at 2.76 Å), 3 Ga (1 at 2.74 and 2 at 2.75 Å) and 4 La (2 at 3.26, 1 at 3.36 and 1 at 3.40 Å)", "Al2": "5 Al (1 at 2.73, 2 at 2.76 and 2 at 2.78 Å), 1 Ga at 2.75 Å and 4 La (2 at 3.23, 1 at 3.36 and 1 at 3.38 Å)"}, "lowest_mixture_of_other_formulas": [{"formula": "LaAl3", "space_group": "P6_3/mmc", "share_of_atoms": 0.5, "formation_energy_eV_per_atom": -0.481, "structure_is_from": "the Materials Project"}, {"formula": "LaGa2Al", "space_group": "C2/m", "share_of_atoms": 0.5, "formation_energy_eV_per_atom": -0.667, "structure_is_by_analogy": true}], "energy_above_that_mixture_meV_per_atom": 33}, "structure": {"cell": {"a": 4.545, "b": 11.585, "c": 6.727}, "sites": [["La", "4b", 0.25, 0.1653, 0], ["Ga", "4b", 0.25, 0.4284, 0.2063], ["Al", "4b", 0.25, 0.1335, 0.5029], ["Al", "4b", 0.25, 0.4305, 0.7981]], "relaxed_in": "r²SCAN", "before_relaxation": {"source": "a calculated one from the Open Quantum Materials Database", "space_group": "Ama2", "cell": {"a": 4.569, "b": 11.528, "c": 6.709}, "sites": [["La", "4b", 0.25, 0.1649, 0], ["Ga", "4b", 0.25, 0.4272, 0.2096], ["Al", "4b", 0.25, 0.1369, 0.5016], ["Al", "4b", 0.25, 0.4296, 0.7951]]}}, "notes_on_the_results": {"notes": ["Another structure of this formula, one from OQMD in space group Amm2, lies 4 meV per atom below the crystal, which counts as a tie, and has nearly the same volume.", "No moments survive from a start with parallel spins."]}, "run_times": {"relaxation_and_ground_state": ["The learned potential PET-MAD, first guess at the structure, which DFT may not use (8 atoms): 13 s on 4 vCPUs (AMD EPYC).", "r²SCAN single point, 4 runs (8 atoms): from 10 s (168 k-points, light settings) to 25 s (480 k-points) on 4 vCPUs (Intel Xeon), summing to 70 s.", "r²SCAN relaxation, 2 runs (8 atoms): 8 s (480 k-points, 3 steps) and 11 s (252 k-points, 5 steps) on 16 vCPUs.", "r²SCAN single point with band energies (8 atoms, 240 k-points, bands at 216 k-points): 20 s on 16 vCPUs (Intel Xeon).", "Together these used 16 vCPU-minutes."]}}